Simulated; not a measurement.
{"formula": "Ni2ZnGa", "space_group": "P4/mmm", "property": "Bader charges", "method": {"name": "r²SCAN, with Bader's analysis of the density", "program": "our DFT code", "known_error": "In our tests on over 100 crystals, our DFT code's and VASP's mean charges of an element differed by 0.01 e in the median, and by about 0.3 e at most, in perchlorates, where our DFT code's match a calculation with all the electrons."}, "notes": ["A Bader charge is not an oxidation state: in a salt it's usually smaller, and in an alloy it also counts how the atoms share the space.", "Our own script averages the atoms' charges, and gives any maximum of the density on a bond between two like atoms of a non-metal or metalloid to those atoms.", "Electrons between the atoms, as in an electride, count as an atom's unless the density has a maximum there."], "caution": "The crystal's structure or ground state is in some doubt; see the notes after the results.", "structure": {"cell": {"a": 4.01, "c": 2.921}, "sites": [["Ni", "2e", 0, 0.5, 0.5], ["Zn", "1a", 0, 0, 0], ["Ga", "1c", 0.5, 0.5, 0]], "relaxed_in": "r²SCAN", "starting_structure": "a calculated one from the Open Quantum Materials Database"}, "values": {"mean_charges_e": {"Ni": -0.29, "Zn": 0.28, "Ga": 0.3}, "mean_basin_volumes_Å3": {"Ni": 12.0, "Zn": 11.0, "Ga": 11.9}}, "ground_state": {"method": "r²SCAN", "program": "our DFT code", "energy_above_hull_meV_per_atom": 11, "magnetic_order": "none"}, "notes_on_the_results": {"notes": ["The remaining notes are on the crystal's structure and ground state.", "The crystal's relaxation began in space group Cmmm with 4 atoms in the primitive cell, and ended within 0.03 Å of the higher symmetry of space group P4/mmm.", "Another structure of this formula, one from the Materials Project in space group Fm-3m, lies 8 meV per atom below the crystal."]}, "run_times": {"this_property": ["Our DFT code, r²SCAN single point with Bader charges (4 atoms, 4,608 k-points): 23 s on 4 vCPUs (Intel Xeon)."]}}